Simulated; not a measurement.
{"formula": "CePaMoO6", "space_group": "P-31c", "property": "refractive index and optical absorption", "method": {"name": "r²SCAN+U by independent particles, moved to HSE06's gap, without excitons, local fields, phonons or spin–orbit coupling", "program": "dft", "known_error": "We have no test on magnets, and in our tests on 54 other crystals with direct gaps over 1.2 eV, it missed the refractive index measured below the gap by 3% on average."}, "notes": ["Spin–orbit coupling, which is left out, may change the gap and this spectrum.", "The onsets share the error of HSE06's gap. In our one test on a magnet of a 4d or 5d metal HSE06's gap was about 2 eV wider than the measured one, and in 44 magnetic insulators of 3d metals it missed by 0.7 eV on average.", "The remaining notes are on the crystal's structure and ground state.", "Few compounds of Pa have been made, so a missing competing phase is likelier than usual.", "The gap in r²SCAN+U may be too narrow, but a U on Mo or W can also open a gap in a crystal that is really a metal.", "r²SCAN+U can choose the wrong magnetic order, or give one to a crystal that really has none."], "caution": "Some of these results are doubtful; see the notes after them.", "values": {"refractive_index_at_long_wavelengths": 2.53, "electronic_permittivity": 6.42, "refractive_index_at_589_nm": 1.37, "refractive_index_at_589_nm_by_polarisation": {"across c": 1.5, "along c": 1.12}, "birefringence_at_long_wavelengths": 0.073, "birefringence_at_589_nm": 0.384, "abbe_number": null, "onset_of_direct_absorption_at_1_per_μm_eV": 1.48, "onset_above_band_gap_eV": 0.14, "onset_of_direct_absorption_at_10_per_μm_eV": 1.59, "direct_absorption_at_589_nm_per_μm": 35, "efficiency_of_an_ideal_solar_cell_0.5_μm_thick_by_direct_absorption_percent": 24.7}, "structure": {"cell": {"a": 5.567, "c": 9.682}, "sites": [["Ce", "2b", 0, 0, 0], ["Pa", "2c", "1/3", "2/3", 0.25], ["Mo", "2d", "2/3", "1/3", 0.25], ["O", "12i", 0.0092, 0.3454, 0.6342]], "relaxed_in": "r²SCAN+U (U = 1 eV on Ce and 2.7 eV on Mo)", "starting_structure": "a calculated one from the Alexandria database"}, "ground_state": {"method": "r²SCAN+U", "program": "dft", "energy_above_hull_meV_per_atom": 169, "magnetic_order": "ferromagnetic"}, "notes_on_the_results": {"notes": ["Every transition is moved up by 0.53 eV, which makes the least direct gap 1.36 eV, as in HSE06. The band gap in HSE06 is 1.34 eV, and without phonons nothing is absorbed between the two.", "The transition across r²SCAN+U's least direct gap, at Γ, is forbidden or nearly so: its Kane energy 2|p|²/m is under 0.01 eV. No transition at that point up to 3.0 eV higher has a mean Kane energy of 1 eV.", "Some polarisation reaches 1 per μm at 1.38 eV, and at 1.50 eV all of them do, a spread of 0.12 eV. By axis, it is first reached at 1.50 eV across c and 1.38 eV along c. In between, the strongest absorption falls back to 1.5 per μm, at 1.46 eV.", "Up to 8 eV, the mean ε₂, smoothed by 0.1 eV, has peaks of 9.2 at 1.9 eV, 2.8 at 3.8 eV and 2.8 at 4.6 eV.", "Light of 589 nm lies above the direct gap, so the index there is the real part of a complex one, which we haven't tested and which can change fast with the wavelength. The mean index doesn't rise from 656 nm to 486, where it is 3.05 and 1.88, so it has no Abbe number.", "Sunlight (AM1.5G) offers 35.1 mA/cm² above the band gap of 1.34 eV, of which a film 500 nm thick on a mirror, with no reflection at its front, absorbs 26.0. With only the radiative loss of a perfect absorber with that gap, a film's efficiency would be 24.7%.", "In a magnet one shift for all transitions is crude, and those within an ion's own shell, which colour many such crystals, are missing. With Pa, spin–orbit coupling could lower the edge by anything from almost nothing to about 1.2 eV, and no value from this spectrum is corrected for that. If p, d or f levels of Pa form a band edge, spin–orbit coupling mixes them, which can brighten a weak or forbidden transition, though not one that parity forbids, and can shrink the spread between polarisations. r²SCAN+U misplaces the f levels of Ce and Pa, so the transitions from or to them are unreliable.", "HSE06 can hold up moments and open a false gap in a compound of a 4d or 5d metal that is really a metal, as many ruthenates and molybdates are."]}, "run_times": {"this_property": ["HSE06 single point with band energies (18 atoms, 48 k-points, bands at 5 k-points, spin-polarised): 3.5 min on 16 vCPUs (Intel Xeon).", "r²SCAN+U single point with independent-particle optics, 2 runs (18 atoms, 192 k-points, spin-polarised): 61 s (1 k-point for the optics, 82 empty bands) and 12 min (114 empty bands, k·p interpolation between the k-points) on 16 vCPUs (Intel Xeon).", "Together these used 4.3 vCPU-hours."]}}